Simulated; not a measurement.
{"subject": "Diffusion of one Cu adatom on W(110) with Cr in a quarter of its top layer", "series": ["Adatoms on W(110) with Cr in a quarter of its top layer, in which the adatom changes", "Cu adatoms on W(110), with a solute in a quarter of its top layer, in which the solute changes"], "substrate": "The cell has Cr₄W₆₀ and one adatom, in 10.93 × 10.93 Å at 109°, and is 22.2 Å high. It was cut from the bcc crystal (a = 3.154 Å in PBEsol), with close-packed rows along x, and its lowest 32 atoms are held. The added element's arrangement is a chosen model, p(2×2), and wasn't compared with others, such as mixed, clustered or misfitted ones. The clean slab was relaxed in each semilocal method, also from one random shake, which found nothing lower by over 0.02 eV. No other reconstruction was tried, whatever the real face does.", "method": {"PBEsol": "Plane-wave PAW in the DFT code, with a cutoff of 420 eV (the middle of a smooth one), 3 × 3 k-points centred on Γ, Gaussian smearing of 0.15 eV extrapolated to zero, and a dipole correction. Sites and saddles were run without spin, unless a test of each found a lower magnetic state. Each site and saddle is converged to 0.03 eV/Å on DFT's own forces, and each saddle's DFT curvature along its path is negative or nearly zero, unless a doubt says otherwise. Forces had an SCF tolerance of 1e-6 eV an atom, which is looser than the default. Each energy had the default, and the program's search for lower electronic states. In a magnetic slab that search keeps the order of the slab's moments.", "r²SCAN+rVV10": "Converged in the same way at its own lattice constant (+0.2%), with a cutoff of 510 eV. Its points began at PBEsol's, and it had no search of its own for other sites or paths.", "RPBE": "Converged in the same way at its own lattice constant (+1.4%), with a cutoff of 420 eV. Its points began at PBEsol's, and it had no search of its own for other sites or paths.", "search": "The learned potential PET-OMat-S v1.0.0, corrected to this case's 19 PBEsol points, proposed the structures. From 14 unlike places it found 3 sites and traced 5 paths between sites, and 6 exchanges with one surface atom, of which DFT followed the lowest if it came within about 0.6 eV of the hops. Every energy here is DFT's, but which sites a saddle joins, and the stability of each point in other directions, rest on that corrected potential. An exchange that DFT didn't follow can still end far below the adatom's lowest site.", "left_out": "The energies have no zero-point or thermal part, and no spin–orbit coupling. The cell is neutral, and the surface has no defects but those named."}, "known_errors": ["No measurement on a strained, capped, alloyed or partly covered metal was compared. Against 87 measured barriers on flat faces, mostly of metals, r²SCAN+rVV10's median error is 26% (0.08 eV), more often too high than too low, which misses our mark of 20%. Between cases that share an adatom or a substrate and differ by over 0.1 eV, it has the right order in 169 of 186 pairs, with a mean error of 47% of the mean difference. The measurements have errors too, and those of different laboratories sometimes differ severalfold. On the 67 that all three have, the median errors are 25% in r²SCAN+rVV10, 26% in PBEsol and 19% in RPBE.", "Against 26 measured adsorption energies of metal atoms, nearly all on metals, r²SCAN+rVV10's median error is 26% (0.53 eV; always guessing the measured median gives 15%), and it binds too strongly in 21. That misses our mark of 10%.", "A harder search from other starts, begun on another potential, was made for 24 random cases of this sort. It changed none of 31 barriers by over 0.03 eV, and 2 more had a value in only one of the searches. Rearranged structures are only met by chance, and it met one over 0.1 eV below the usual search's lowest in 1 of those cases. In one its lowest site was 1.6 eV (20%) higher.", "In 15 random cases on flat metals, two more layers with a finer k-mesh and more vacuum changed barriers by a mean of 0.01 eV (2% of their mean size) and at most 0.03 eV, and adsorption energies by a mean of 0.04 eV (1% or less of their mean size) and at most 0.14 eV. In 1 case the larger cell gave no barrier. In one more the two cells' lowest sites were unlike structures, 2.8 eV apart.", "In 11 random cases on flat metals, a wider cell changed barriers by a mean of 0.01 eV (3% of their mean size) and at most 0.07 eV, and adsorption energies by a mean of 0.04 eV (1% of their mean size) and at most 0.11 eV. In one more the two cells' lowest sites were unlike structures, 1.1 eV apart."], "meanings": "An adsorption energy is from the clean slab and the free atom, and is negative where the atom binds. A barrier for hopping is the highest saddle on the lowest route that was found from the adatom's lowest site to a copy of it, less that site's energy. A structure counts as rearranged, and not as a site, if an atom of the slab has left its place, or if the adatom lies over 2 Å below where it would touch the slab from above (by covalent radii).", "doubts": ["Some of these results are doubtful; see the notes after them."], "energies_eV": {"barrier for hopping, in the easiest direction": {"PBEsol": 0.458, "r²SCAN+rVV10": 0.342, "RPBE": 0.318}, "adsorption energy": {"PBEsol": -4.007, "r²SCAN+rVV10": -3.972, "RPBE": -3.151}}, "agreement_between_methods": ["The barrier for hopping spans 0.140 eV among these 3 methods, or 38% of their mean size.", "The adsorption energy spans 0.856 eV among these 3 methods, or 23% of their mean size.", "They agree on the sign of each energy that more than one of them gives."], "rates_per_second": {"about": "At 25, 100, 250 and 400 °C, for crossing one copy of that saddle from the site that its barrier counts from, by transition-state theory with no tunnelling or recrossing. Every method takes PBEsol's prefactors, which treat the adatom alone, on a held slab, as a quantum harmonic oscillator. The prefactors haven't been checked against measurements, and an error of 0.1 eV in a barrier changes a rate 49-fold at 25 °C and 5.6-fold at 400 °C.", "hopping, in the easiest direction": {"prefactor": "1.7e12, 1.7e12, 1.7e12, 1.7e12 (from vibrations of 1.7, 3.6 and 5.4 THz at the site, and 3.3 and 5.9 THz across the saddle)", "PBEsol": "3.1e4, 1.1e6, 6.5e7, 6.3e8", "r²SCAN+rVV10": "2.8e6, 4.1e7, 8.6e8, 4.6e9", "RPBE": "7.1e6, 8.6e7, 1.5e9, 7.0e9", "fastest_over_slowest": "2.3e2, 78, 22, 11"}}, "routes_in_PBEsol": {"barrier for hopping, in the easiest direction": "Routes of this height span the whole plane. On the corrected potential one of them has 2 moves, of 2.7 and 3.6 Å, and advances by (3.6, 5.2) Å."}, "sites_and_saddles_in_PBEsol": {"lowest site": {"place": "0.2 Å from a long bridge (the lattice's own site)", "nearest_neighbours_A": "1 Cr at 2.37, 1 W at 2.51, 2 W at 2.80", "height_over_the_clean_slab's_outermost_atom_A": 1.72, "most_displaced_atom_of_the_slab": "Cr, by 0.10 Å", "adatom's_Bader_charge_e": -0.27, "adatom's_Hirshfeld_moment_muB": 0.0, "change_in_the_work_function_eV": -0.13, "atoms_around_the_adatom_A": "Cu 0.00 0.00 0.00; Cr -0.85 -1.20 -1.86; W 1.06 1.50 -1.70; W -1.69 1.46 -1.68; W 1.94 -1.11 -1.68; W 0.12 0.16 -3.83; W -3.52 -1.12 -1.71; W 0.12 -3.69 -1.71"}, "saddle of the hop": {"energy_over_the_lowest_site_eV": 0.458, "place": "a short bridge", "nearest_neighbours_A": "1 W at 2.46, 1 W at 2.48", "height_over_the_clean_slab's_outermost_atom_A": 2.04, "most_displaced_atom_of_the_slab": "W, by 0.04 Å", "adatom's_Bader_charge_e": -0.19, "adatom's_Hirshfeld_moment_muB": 0.0, "change_in_the_work_function_eV": -0.24, "adatom's_rough_share_of_the_motion_along_the_path": 0.99, "atoms_around_the_adatom_A": "Cu 0.00 0.00 0.00; W 0.40 -1.32 -2.04; W -0.56 1.32 -2.03; Cr 2.21 1.28 -2.15; W -2.35 -1.27 -2.02; W 3.12 -1.29 -2.03; Cr -3.26 1.29 -2.15"}}, "clean_surface": {"work_function_eV": {"PBEsol": 4.81, "r²SCAN+rVV10": 4.91, "RPBE": 4.58}, "top_layer's_d_band_centre_from_the_Fermi_level_eV": {"PBEsol": {"Cr": -0.05, "W": -0.0}}, "largest_Hirshfeld_moment_of_an_atom_muB": {"PBEsol": 0.0, "r²SCAN+rVV10": 2.65, "RPBE": 1.55}}, "free_atom": {"moment_muB": {"PBEsol": 1.0, "r²SCAN+rVV10": 1.0, "RPBE": 1.0}}, "notes_on_the_results": {"doubts": ["The clean slab is magnetic in r²SCAN+rVV10 (up to 2.65 μB on an atom) and RPBE (up to 1.55 μB on an atom), but not in PBEsol. That magnetism may be an error of the functional, which its values then carry."]}, "run_times": ["r²SCAN+rVV10 relaxation of a bulk metal in the DFT code (1 atoms): 9 s on 8 vCPUs (AMD EPYC).", "r²SCAN+rVV10 relaxation of a clean slab (64 atoms): 578 s on 16 vCPUs (AMD EPYC).", "PBEsol relaxation of a bulk metal in the DFT code (1 atoms): 8 s on 8 vCPUs (AMD EPYC).", "PBEsol relaxation of a clean slab, 2 runs (64 atoms): 174 to 847 s each on 16 vCPUs (Intel Xeon).", "search for sites and paths on the learned potential PET-OMat-S v1.0.0 (65 atoms): 276 s on 8 vCPUs (AMD EPYC).", "PBEsol single points that steer the search in the DFT code, 4 runs (65 atoms): 43 to 263 s each on 16 vCPUs (AMD EPYC 9755, Intel Xeon, Intel Xeon 6975P-C).", "search for sites and paths on the learned potential PET-OMat-S v1.0.0, corrected to the DFT points so far, 4 runs (65 atoms): 149 to 351 s each on 8 vCPUs (AMD EPYC).", "PBEsol points that settle a minimum, and its search for lower states, in the DFT code (65 atoms): 457 s on 16 vCPUs (Intel Xeon).", "PBEsol points that settle a saddle, and its search for lower states, in the DFT code, 2 runs (65 atoms): 408 to 1,718 s each on 16 vCPUs (AMD EPYC, Intel Xeon).", "PBEsol single point of a clean slab, with the search for lower states, in the DFT code (64 atoms): 390 s on 16 vCPUs (AMD EPYC).", "PBEsol states of a free atom in the DFT code (1 atoms): 11 s on 8 vCPUs (AMD EPYC).", "PBEsol single points for the adatom's vibrations in the DFT code, 2 runs (65 atoms): 147 to 257 s each on 16 vCPUs (AMD EPYC, AMD EPYC 9755).", "r²SCAN+rVV10 single point of a clean slab, with the search for lower states, in the DFT code (64 atoms): 1,708 s on 16 vCPUs (Intel Xeon Platinum 8488C).", "r²SCAN+rVV10 states of a free atom in the DFT code (1 atoms): 30 s on 8 vCPUs (AMD EPYC).", "r²SCAN+rVV10 points that settle a minimum, and its search for lower states, in the DFT code (65 atoms): 565 s on 16 vCPUs (AMD EPYC).", "r²SCAN+rVV10 points that settle a saddle, and its search for lower states, in the DFT code, 2 runs (65 atoms): 544 to 1,255 s each on 16 vCPUs (AMD EPYC, Intel Xeon).", "RPBE relaxation of a bulk metal in the DFT code (1 atoms): 7 s on 8 vCPUs (AMD EPYC).", "RPBE relaxation of a clean slab, 2 runs (64 atoms): 76 to 450 s each on 16 vCPUs (AMD EPYC, Intel Xeon 6975P-C).", "RPBE single point of a clean slab, with the search for lower states, in the DFT code (64 atoms): 443 s on 16 vCPUs (AMD EPYC).", "RPBE states of a free atom in the DFT code (1 atoms): 11 s on 8 vCPUs (AMD EPYC).", "RPBE points that settle a minimum, and its search for lower states, in the DFT code (65 atoms): 796 s on 16 vCPUs (AMD EPYC).", "RPBE points that settle a saddle, and its search for lower states, in the DFT code, 2 runs (65 atoms): 639 to 1,226 s each on 16 vCPUs (AMD EPYC, Intel Xeon 6975P-C)."]}